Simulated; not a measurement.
{"formula": "TiTa3Mo2", "space_group": "P4/mmm", "property": "optical response and colour of a metal", "method": {"name": "r²SCAN", "program": "dft", "known_error": "In our tests on 21 metals, its reflectance near 633 nm missed the measured one by 4 percentage points in the median, but by 19 to 28 in copper, TiN and AuAl₂, and in an earlier test by 38 in VN."}, "notes": ["The spectrum is that of independent particles, without local fields or spin–orbit coupling. The free electrons' damping isn't calculated, but taken as 0.1 eV. The transitions between bands are smeared by 0.1 eV, and their lifetimes, which would smooth peaks and dips, are left out.", "A reflectance is a flat surface's at normal incidence, and the colour is that of its mirror reflection in daylight. They and ε are means over polarisations. The film is free-standing and has that mean ε, and the sunlight is AM1.5G. The sphere is far smaller than the wavelength, and a value for a range is a mean over photon energy.", "The lowest plasmon is taken as the first energy at which ε₁ rises through zero with an ε₂ under 2, or under 5 if that zero is sharp. The strongest peak of energy loss can lie far higher. Over 8 eV ε₁ often grazes zero, so the plasmon can be many eV wide, and another zero could have counted. Its energy hasn't been tested against measurement."], "structure": {"cell": {"a": 3.228, "c": 9.766}, "sites": [["Ti", "1a", 0, 0, 0], ["Ta", "1d", 0.5, 0.5, 0.5], ["Ta", "2h", 0.5, 0.5, 0.1781], ["Mo", "2g", 0, 0, 0.3329]], "relaxed_in": "r²SCAN", "starting_structure": "a calculated one from the Alexandria database"}, "values": {"unscreened_plasma_energy_of_free_electrons_eV": 5.74, "least_unscreened_plasma_energy_over_polarisations_eV": 3.98, "polarisation_of_plasmon_and_onset": "across c", "lowest_plasmon_eV": 14.72, "interband_onset_eV": null, "reflectance_percent": {"450 nm": 51, "550 nm": 53, "633 nm": 58, "650 nm": 57}, "permittivity_at_633_nm": {"ε1": -2.2, "ε2": 22}, "interband_ε2": {"0.5 eV": 83, "0.75 eV": 66, "1 eV": 39, "1.25 eV": 34, "1.5 eV": 24, "2 eV": 21, "3 eV": 18, "5 eV": 16}, "plasmonic_quality_−ε1/ε2_at_633_nm": 0.1, "colour_CIELAB": {"L*": 78, "a*": 2, "b*": 3, "C*": 4}, "sunlight_absorbed_by_an_opaque_piece_percent": 36, "daylight_through_a_10_nm_film_percent": 23, "width_of_hyperbolic_range_eV": 0.0, "absorption_of_a_small_sphere_in_water_um2_per_um3": {"400 to 700 nm": 13, "700 to 1350 nm": 4.7}, "mean_interband_ε2_from_800_to_2500_nm": 46}, "ground_state": {"method": "r²SCAN", "program": "dft", "energy_above_hull_meV_per_atom": 42, "magnetic_order": "none"}, "notes_on_the_results": {"notes": ["The free electrons' plasma energy is 5.74 eV (6.4 across c and 4.0 along c). The plasmon is given for light polarised across c, where the crystal conducts best. That polarisation's ε₁ first rises through zero at 1.80 eV, but with an ε₂ of 20 that is too damped to count as a plasmon. The lowest zero that is sharp, or has little loss, is the plasmon at 14.72 eV.", "Up to 8 eV, the mean ε₂ of the transitions between bands has a local peak of 21 at 4.3 eV. For light polarised across c, the ε₂ of the transitions between bands is already over 1 at 0.3 eV, the lowest energy that is looked at, so no onset is given. A clear window, in which it stays under 1 just above the plasmon, is looked for only where the plasmon lies under 5 eV.", "At 633 nm, by axis, ε is 0.80 + 22i across c and −8.3 + 22i along c. Depending on the polarisation, it reflects 55% across c and 63% along c, a contrast of 8 points.", "The absorption of a small sphere of it in water has no strong, clear peak between 0.5 and 5 eV, but rises to 34 μm² per μm³ by 5 eV. The sphere's plasmon needs ε₁ near −3.5 and a small ε₂.", "From 2.10 eV to 2.57 eV, ε₁ is negative for one polarisation and positive for another, and that is the widest of several such stretches. But to count as hyperbolic it has to be larger in size than ε₂ in both, and no such range is 0.05 eV wide. Within that stretch it comes nearest at 2.38 eV, where ε is 2.6 + 19i across c and −2.4 + 17i along c."]}, "run_times": {"this_property": ["r²SCAN single point with independent-particle optics (6 atoms, 588 k-points, 147-point k-mesh for the optics, 103 bands, k·p interpolation between the k-points): 37 s on 4 vCPUs (AMD EPYC)."]}}